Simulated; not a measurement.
{"formula": "Mg5CuZn4", "space_group": "P4/mmm", "property": "Bader charges", "method": {"name": "r²SCAN, with Bader's analysis of the density", "program": "our DFT code", "known_error": "In our tests on over 100 crystals, our DFT code's and VASP's mean charges of an element differed by 0.01 e in the median, and by about 0.3 e at most, in perchlorates, where our DFT code's match a calculation with all the electrons."}, "notes": ["Sites are numbered by element in the order of the structure's list, and are given only where an element's atoms differ by 0.05 e or more.", "A Bader charge is not an oxidation state: in a salt it's usually smaller, and in an alloy it also counts how the atoms share the space.", "Our own script averages the atoms' charges, and gives any maximum of the density on a bond between two like atoms of a non-metal or metalloid to those atoms.", "Electrons between the atoms, as in an electride, count as an atom's unless the density has a maximum there."], "values": {"mean_charges_e": {"Mg": 1.55, "Cu": -1.68, "Zn": -1.51}, "charges_of_unlike_sites_e": {"Zn1": -1.55, "Zn2": -1.48}, "mean_basin_volumes_Å3": {"Mg": 6.3, "Cu": 26.0, "Zn": 27.9}}, "structure": {"cell": {"a": 3.215, "c": 16.33}, "sites": [["Mg", "1a", 0, 0, 0], ["Mg", "2g", 0, 0, 0.2048], ["Mg", "2g", 0, 0, 0.4082], ["Cu", "1d", 0.5, 0.5, 0.5], ["Zn", "2h", 0.5, 0.5, 0.1025], ["Zn", "2h", 0.5, 0.5, 0.3078]], "relaxed_in": "r²SCAN", "starting_structure": "a calculated one from the Alexandria database"}, "ground_state": {"method": "r²SCAN", "program": "our DFT code", "energy_above_hull_meV_per_atom": 73, "magnetic_order": "none"}, "run_times": {"this_property": ["Our DFT code, r²SCAN single point with Bader charges (10 atoms, 484 k-points): 19 s on 4 vCPUs (AMD EPYC)."]}}